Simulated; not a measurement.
{"formula": "TlCuThSe3", "space_group": "Cmcm", "property": "electric field gradients and quadrupole couplings", "method": {"name": "r²SCAN+rVV10", "program": "dft", "known_error": "In our tests on 74 crystals, 83 quadrupole couplings of various elements lay typically 10% from the measured ones, and within 25% four times in five, though small ones can be far off."}, "notes": ["The gradients are for atoms at rest. Vzz is the tensor's principal value of largest size. A coupling is the size of eQVzz/h, for the isotope's tabulated quadrupole moment Q (Stone, IAEA, INDC(NDS)-0833, 2021). A site's number counts its element's sites in the structure's order.", "Spin–orbit coupling is left out, which can move the gradients at and beside Tl and Th. In our tests it moved some heavy elements' by next to nothing, and Bi's in Bi₂Se₃ by over half.", "We haven't compared a gradient at Tl and Th with measurement, so the known error doesn't cover it.", "The remaining notes are on the crystal's structure and ground state.", "r²SCAN+rVV10 puts Cu's and Ag's filled d levels too high, so such a compound's gap is typically 0.6 to 1.1 eV too narrow, and can close."], "caution": "Some of these results are doubtful; see the notes after them.", "structure": {"cell": {"a": 4.173, "b": 14.232, "c": 10.887}, "sites": [["Tl", "4c", 0, 0.2518, 0.25], ["Cu", "4c", 0, 0.5343, 0.25], ["Th", "4a", 0, 0, 0], ["Se", "4c", 0, 0.9328, 0.25], ["Se", "8f", 0, 0.367, 0.5664]], "relaxed_in": "r²SCAN+rVV10", "starting_structure": "a measured one from the Crystallography Open Database"}, "values": {"sites": {"Tl": {"Vzz_1e21_V_per_m2": 3.71, "asymmetry": 0.4}, "Cu": {"Vzz_1e21_V_per_m2": -0.4, "asymmetry": 0.7, "Vzz_axis": "along c", "isotope": "63Cu", "quadrupole_coupling_size_MHz": 2.12, "highest_NQR_line_MHz": 1.14}, "Th": {"Vzz_1e21_V_per_m2": 7.22, "asymmetry": 0.92, "isotope": "229Th", "quadrupole_coupling_size_MHz": 543, "highest_NQR_line_MHz": 145}, "Se1": {"Vzz_1e21_V_per_m2": -11.5, "asymmetry": 0.89}, "Se2": {"Vzz_1e21_V_per_m2": 10.7, "asymmetry": 0.28}}}, "ground_state": {"method": "r²SCAN+rVV10", "program": "dft", "energy_above_hull_meV_per_atom": 0, "magnetic_order": "none"}, "notes_on_the_results": {"notes": ["By Löwdin's projections, Cu's d orbitals hold 9.78 electrons, and dxy + dx²−y² − (dxz + dyz)/2 − dz² is +0.04, with z along the axis of Vzz. These counts move charge from anions to cations, so they compare only between sites with like neighbours, and to about 0.03 electron. A positive imbalance makes Vzz more positive, but uneven p orbitals, which aren't counted, often outweigh it.", "Where the asymmetry is near 1, Vzz's sign and axis say little."]}, "run_times": {"this_property": ["r²SCAN+rVV10 single point with electric field gradients (12 atoms, 144 k-points): 35 s on 4 vCPUs (AMD EPYC).", "r²SCAN+rVV10 single point (12 atoms, 144 k-points): 47 s on 4 vCPUs (AMD EPYC).", "Together these used 5.5 vCPU-minutes."]}}